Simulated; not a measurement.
{"formula": "Cs2Zn3GeP4", "space_group": "C222", "property": "relaxed structure and formation energy", "method": {"name": "r²SCAN+rVV10", "program": "dft"}, "notes": ["A learned potential took the relaxation's first steps, and DFT finished it. No distortion of lower symmetry was looked for, except any that an order of spins or orbitals brings, so the crystal may be unstable against one.", "The hull is built from a list of measured and predicted phases of these elements, in the same method. Most of those were relaxed by a learned potential and then loosely by DFT, which in a few left the potential's cell as it was.", "A label such as Zn1 counts that element's sites, in the structure's order.", "Our list of phases has no other structure of this formula, so none was compared."], "caution": "Some of these results are doubtful; see the notes after them.", "structure": {"cell": {"a": 5.67, "b": 14.804, "c": 5.663}, "sites": [["Cs", "4k", 0.25, 0.25, 0.2442], ["Zn", "2a", 0, 0, 0], ["Zn", "2b", 0, 0.5, 0], ["Zn", "2c", 0.5, 0, 0.5], ["Ge", "2d", 0, 0, 0.5], ["P", "8l", 0.2399, 0.0953, 0.7394]], "relaxed_in": "r²SCAN+rVV10", "before_relaxation": {"source": "a calculated one, made by putting other elements into a structure from the Materials Project or the Crystallography Open Database and relaxing it with the learned potential PET-OMat", "space_group": "C222", "cell": {"a": 5.789, "b": 14.928, "c": 5.788}, "sites": [["Cs", "4k", 0.25, 0.25, 0.2464], ["Zn", "2a", 0, 0, 0], ["Zn", "2b", 0, 0.5, 0], ["Zn", "2c", 0.5, 0, 0.5], ["Ge", "2d", 0, 0, 0.5], ["P", "8l", 0.2404, 0.0945, 0.7404]]}}, "values": {"formation_energy_eV_per_atom": -0.433, "energy_above_hull_meV_per_atom": 9, "cohesive_energy_eV_per_atom": 2.92, "band_gap_eV": 0.22, "gap_is_direct": true, "least_direct_gap_eV": 0.22, "density_g_per_cm3": 4.6, "volume_Å3_per_atom": 23.77, "magnetic_order": "none", "dimensions_of_bonding": 3, "is_polar": false, "nearest_neighbours_Å": {"Ge–P": 2.38, "Zn–P": 2.45, "Cs–P": 3.6}, "neighbours": {"Cs": "8 P at 3.60 to 3.69 Å [CsP₈ cube]", "Zn1": "4 P at 2.45 Å, 2 Ge at 2.83 Å and 2 Zn at 2.83 Å [ZnP₄ tetrahedron, angles 106 to 113°]", "Zn2": "4 P at 2.52 Å and 4 Zn at 2.83 Å [ZnP₄ tetrahedron]", "Zn3": "4 P at 2.45 Å, 2 Zn at 2.83 Å and 2 Ge at 2.83 Å [ZnP₄ tetrahedron, angles 106 to 113°]", "Ge": "4 P at 2.38 Å and 4 Zn at 2.83 Å [GeP₄ tetrahedron]", "P": "1 Ge at 2.38 Å, 3 Zn (2 at 2.45 and 1 at 2.52 Å) and 4 Cs at 3.60 to 3.69 Å"}, "shortest_distances_of_other_pairs_Å": {"Cs–Cs": 3.96}, "lowest_mixture_of_other_formulas": [{"formula": "CsZnP", "space_group": "P6_3/mmc", "share_of_atoms": 0.6, "formation_energy_eV_per_atom": -0.549, "structure_is_by_analogy": true}, {"formula": "ZnGeP2", "space_group": "I-42d", "share_of_atoms": 0.4, "formation_energy_eV_per_atom": -0.28, "structure_is_from": "the Materials Project"}], "energy_above_that_mixture_meV_per_atom": 9}, "notes_on_the_results": {"notes": ["With a gap as narrow as this crystal's, r²SCAN+rVV10 can put the wrong valley lowest, as it does in Ge.", "Through their 4 P, Zn1 and Zn3 each share edges with 2 Zn and 2 Ge, and corners with 4 Zn (Zn–P–Zn 110°). Through its 4 P, Zn2 shares edges with 4 Zn, and corners with 4 Ge. Through its 4 P, Ge shares edges with 4 Zn, and corners with 4 Zn. That count leaves out Cs.", "The formation energy is relative to bcc Cs, hcp Zn, diamond Ge and black P (measured enthalpies usually start from red P or else from white P, which lies higher).", "No moments survive from a start with parallel spins.", "The band gap is direct, at Γ.", "In r²SCAN+rVV10, a gap as narrow as this crystal's is often half the real one, or less."], "on_the_method": {"known_error": "On compounds with a large volume per atom in our tests, it missed measured formation enthalpies by 0.06 eV per atom and volumes by 1.7% on average. Its competing phases and elements may have used any of our builds. Put on one zero, their energies agreed within 0.13 meV per atom in nine of ten, but about one magnetic run in fifty ended in another state."}}, "run_times": {"relaxation_and_ground_state": ["The learned potential PET-MAD, first guess at the structure, which DFT may not use (10 atoms): 9 s on 4 vCPUs (Intel Xeon).", "r²SCAN+rVV10 single point, 5 runs (10 atoms): from 13 s (75 k-points, light settings) to 27 s (192 k-points) on 4 vCPUs (Intel Xeon), summing to 96 s.", "r²SCAN+rVV10 relaxation (10 atoms, 72 k-points, 5 steps): 13 s on 16 vCPUs (Intel Xeon).", "r²SCAN+rVV10 single point with band energies (10 atoms, 120 k-points, bands at 104 k-points): 14 s on 16 vCPUs (Intel Xeon).", "r²SCAN+rVV10 single point with band energies (10 atoms, 120 k-points, bands at 4 k-points): 19 s on 4 vCPUs (Intel Xeon).", "Together these used 15 vCPU-minutes."]}}